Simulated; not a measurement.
{"formula": "PdAu2F8", "space_group": "C2/m", "property": "one free layer's structure and bands, and the energy to peel it off the crystal", "method": {"name": "r²SCAN+rVV10, with HSE06 for the gap that is marked so", "program": "dft", "known_error": "Layers with moments or a Hubbard U are all but untested against measurement, and in our tests of r²SCAN+rVV10 on others its exfoliation energies lay within the wide scatter of measurements for three crystals and 35% under the one measurement for a fourth, the gaps of 11 monolayers were on average a fifth narrower than tunnelling spectra give on a substrate (which itself narrows them), and the ionisation energies of three dichalcogenides were within 0.15 eV of the usual values on a substrate, so that with the narrow gaps their affinities came out 0.4 to 0.6 eV too large, while wide-gap BN's ionisation energy was 1.5 eV too small. Those tests were all without HSE06."}, "notes": ["Here k is in the reciprocal vectors of the layer's cell.", "The layer's other figures leave out spin–orbit coupling.", "The free layer keeps the order of spins that it has within the crystal, and no other was tried.", "The layer was relaxed with about 14 Å of vacuum between its images, keeping its symmetry, and wasn't tested for distortions or unstable vibrations. Its cell is converged to about 0.3% by its stress, with any steps made between relaxations in fixed cells.", "The space group and the ground state are the bulk crystal's, as are the sizes of the errors in the later notes, though their warnings about the method hold for the layer too.", "The remaining notes are on the crystal's structure and ground state.", "Without a U, the gap in r²SCAN+rVV10 of a compound with moments on an open d shell can be several times too narrow.", "With spin–orbit coupling a gap in r²SCAN+rVV10 is usually too narrow, so it needn't be nearer the real one than the gap without.", "r²SCAN+rVV10 can choose the wrong magnetic order, or give one to a crystal that really has none."], "caution": "Some of these results are doubtful; see the notes after them.", "values": {"exfoliation_energy_meV_per_Å2": 24.1, "exfoliation_energy_meV_per_atom": 93, "layer_band_gap_eV": 0.63, "layer_gap_is_direct": null, "layer_least_direct_gap_eV": 0.72, "layer_least_direct_gap_at": "a point near k = (0.3, 0.24)", "layer_band_gap_hse06_eV": 1.81, "layer_band_gap_with_spin_orbit_eV": 0.52, "layer_ionisation_energy_eV": 7.74, "layer_electron_affinity_eV": 7.11, "layer_magnetic_order": "antiferromagnetic", "layer_thickness_between_outermost_nuclei_Å": 2.5, "layer_strain_when_freed_percent": {"least": -2.0, "greatest": 2.9}, "layer_spacing_in_the_crystal_Å": 3.68, "shortest_contact_between_layers_Å": 2.64}, "structure": {"free_layer": {"layer_group_in_its_standard_setting": "p112/m", "cell": {"a": 5.016, "b": 8.675, "gamma": 101.44}, "columns": ["element", "x", "y", "height_Å", "moment_within_its_sphere_μB"], "atoms": [["Pd", 0.0, 0.0, 0.0, 0.0], ["Au", 0.478, 0.6894, 0.0, -0.38], ["Au", 0.522, 0.3106, 0.0, 0.38], ["F", 0.2588, 0.1105, -1.251, 0.03], ["F", 0.7412, 0.8894, -1.251, -0.03], ["F", 0.1729, 0.8135, 0.0, 0.0], ["F", 0.247, 0.4584, 0.0, 0.02], ["F", 0.753, 0.5416, 0.0, -0.02], ["F", 0.827, 0.1865, 0.0, 0.0], ["F", 0.2588, 0.1105, 1.251, 0.03], ["F", 0.7412, 0.8894, 1.251, -0.03]], "relaxed_in": "r²SCAN+rVV10"}, "bulk_crystal": {"cell": {"a": 8.854, "b": 7.364, "c": 4.887, "beta": 102.06}, "sites": [["Pd", "2a", 0, 0, 0], ["Au", "4i", 0.3162, 0, 0.5328], ["F", "4i", 0.1862, 0, 0.8287], ["F", "4i", 0.4495, 0, 0.2399], ["F", "8j", 0.1115, 0.171, 0.2682]], "relaxed_in": "r²SCAN+rVV10", "starting_structure": "a calculated one from the Alexandria database"}}, "ground_state": {"method": "r²SCAN+rVV10", "program": "dft", "energy_above_hull_meV_per_atom": 112, "magnetic_order": "antiferromagnetic"}, "notes_on_the_results": {"notes": ["The layer's gap comes out indirect, with its valence top at Γ and its conduction bottom at k = (0.5, −0.5), but by under 0.1 eV, too little for the method to settle.", "In HSE06, by the DFT code, at the same positions and without spin–orbit coupling, the layer's gap is 1.81 eV. The crystal's gap in HSE06 is 1.43 eV.", "In the DFT code's r²SCAN+rVV10, the layer's gap is 0.52 eV with spin–orbit coupling and 0.63 eV without. The run with the coupling was started with the spins along the layer's normal.", "The shortest contact between the crystal's layers is Au–F, which may be partly a chemical bond, unlike those in the van der Waals crystals of our tests.", "The remaining notes are on the crystal's structure and ground state.", "Another structure of this formula, a measured one (COD 1510405) in space group P2_1/c, lies 84 meV per atom below the crystal.", "Against the structure on which the magnetic orders were first compared, the lowest one's relaxation shifts atoms by up to 0.11 Å."]}, "run_times": {"this_property": ["r²SCAN+rVV10 single point, 14 runs (11 atoms, spin-polarised): from 17 s (24 k-points, cell with vacuum) to 33 s (280 k-points) on 16 vCPUs (AMD EPYC), summing to 6.3 min.", "r²SCAN+rVV10 relaxation in a fixed cell, 6 runs (11 atoms, 28 k-points, spin-polarised, cell with vacuum): from 27 s (6 steps) to 33 s (7 steps) on 16 vCPUs (AMD EPYC), summing to 2.9 min.", "r²SCAN+rVV10 single point with band energies, 7 runs (11 atoms, spin-polarised, cell with vacuum): from 22 s (20 k-points, bands at 16 k-points) to 64 s (24 k-points, bands at 88 k-points) on 16 vCPUs (AMD EPYC), summing to 4.7 min.", "HSE06 single point with band energies (11 atoms, 12 k-points, bands at 8 k-points, spin-polarised, cell with vacuum): 58 s on 32 vCPUs (AMD EPYC).", "HSE06 single point with band energies (11 atoms, 54 k-points, bands at 8 k-points, spin-polarised): 41 s on 16 vCPUs (AMD EPYC).", "r²SCAN+rVV10+SOC single point with band energies, 2 runs (11 atoms, 20 k-points, cell with vacuum): 42 s (bands at 16 k-points) and 47 s (with a search for the band edges over many further k-points) on 16 vCPUs (AMD EPYC).", "Together these used 4.8 vCPU-hours."]}}